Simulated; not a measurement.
{"material": "amorphous Sb₅₈Ga₆Te₃₀S₆", "family": "infrared chalcogenide glasses", "design": {"base": "Sb", "second": "S", "second_percent": 6, "third": "Te", "third_percent": 30, "fourth": "Ga", "fourth_percent": 6}, "nominal_atomic_percent": {"Ga": 6.0, "S": 6.0, "Sb": 58.0, "Te": 30.0}, "method": "A learned potential (a NEP) cooled 6 melts of about 100 atoms (starting temperature 1200 K) at 0.7 to 6.3 K/ps, under 0.3 GPa, and another, PET-MAD, annealed them. r²SCAN+rVV10 then relaxed each glass's atoms and volume at 0 K. The melts were cooled under a load, which was chosen to bring six trial glasses near their measured densities. So fast a quench leaves more disorder than a real glass has, and the composition may really crystallise or unmix. The cells were relaxed in r²SCAN+rVV10 at one k-point, without spin, first by VASP and then more tightly by our DFT code, which moved a cell's atoms by up to 0.32 Å. The density, the neighbours, the spectrum and HSE06's levels are our DFT code's, of the cells as it left them. The moduli, the formation energy and any dielectric constant are VASP's, of the cells as VASP had left them. A cell counts as relaxed if no force is over 0.15 eV/Å. A learned potential proposes how the ions follow a strain or a field, and directions in which it slides are pinned. That can leave one cell's modulus a fifth too high. The moduli are Voigt's averages, an upper bound. Neighbours are counted within 0.4 Å of the sum of their covalent radii but not across four-membered rings, and their means are over the atoms. The mean bond length averages each kind of bond's median. The formation energy is from the elements' crystals and molecules, whose runs had their own cutoff and k-meshes, with no correction. The electrons' responses are plain r²SCAN's. The spectrum is our DFT code's, of independent electrons on a 2×2×2 mesh, with the empty bands raised by HSE06's shift. Tauc's line is fitted where α is 100,000 to 400,000 per cm. The index is at 1550 nm, from that spectrum alone. The index leaves out the defects' absorption, below the Tauc gap or under 0.25 eV in r²SCAN. A nearly gapless cell's index can be a fifth from the others'. The gap between a cell's HSE06 levels is left out where its gap at Γ in r²SCAN+rVV10 is under 0.25 eV, as such a cell may have a lower state with spin. In plain r²SCAN the mean gap of the cells whose HSE06 gaps are given is 0.34 eV at Γ, but 0.12 eV on the spectrum's mesh, so a gap at Γ can overstate a cell's band gap.", "check_against_measurements": {"summary": "Against measurements on chalcogenide films and glasses, this method's mean error, and its root-mean-square error in a change, were: density 3% low and 4% (32 cases, and 1 with no value); Young's modulus 14% low and 20% (32 cases); index 7% high and 11% (18 cases); dielectric constant κ 4% high and 24% (8 cases, and 2 with no value); Tauc gap 22% low and 29% (27 cases). Over amorphous materials of all sorts, they were 1% high and 2% for 50 bond lengths, and 1% high and 13% for 53 coordination numbers. Between like materials the Tauc gap did no better than predicting no change. There were too few cases to judge dielectric constant κ. No formation energy or thermal conductivity was compared. The check didn't have our DFT code's relaxation, spectra and levels, so the errors with those are untested.", "properties": {"density": {"bar": "met", "least_change_taken_as_resolved": "10%"}, "Young's modulus": {"bar": "missed, with an error in a change of 20%, against a bar of 13% and 44% for predicting no change", "least_change_taken_as_resolved": "22%"}, "refractive index": {"bar": "missed, with an error in a change of 11%, against a bar of 3.5% and 22% for predicting no change", "least_change_taken_as_resolved": "13%"}, "mean bond length": {"bar": "missed, with an error in a change of 2.7% among films, against a bar of 2% and 22% for predicting no change", "least_change_taken_as_resolved": "4%"}, "mean coordination number": {"bar": "missed, with an error in a change of 13% (15% among films), against a bar of 10% and 69% for predicting no change", "least_change_taken_as_resolved": "17%"}}, "failed": {"Tauc gap, between like materials": "an error in a change of 29%, against a bar of 9% and 24% for predicting no change"}}, "density_g_per_cm3": {"mean": 5.837, "standard_error": 0.012, "cells": 6}, "youngs_modulus_gpa": null, "refractive_index": {"mean": 5.279, "standard_error": 0.05, "cells": 6}, "tauc_gap_ev": {"mean": 0.32, "standard_error": 0.073, "cells": 6}, "mean_coordination": {"mean": 2.88, "standard_error": 0.028, "cells": 6}, "mean_bond_length_angstrom": {"mean": 2.818, "standard_error": 0.002, "cells": 6}, "formation_energy_ev_per_atom": {"mean": -0.013, "standard_error": 0.004, "cells": 6}, "reuss_lower_bound_on_youngs_modulus_gpa": null, "neighbours": {"Ga": {"S": {"number": 1.583, "median_distance_angstrom": 2.29}, "Sb": {"number": 0.472, "median_distance_angstrom": 2.688}, "Te": {"number": 1.972, "median_distance_angstrom": 2.631}}, "S": {"Ga": {"number": 1.583, "median_distance_angstrom": 2.29}, "Sb": {"number": 0.722, "median_distance_angstrom": 2.513}}, "Sb": {"Ga": {"number": 0.049, "median_distance_angstrom": 2.688}, "S": {"number": 0.075, "median_distance_angstrom": 2.513}, "Sb": {"number": 2.115, "median_distance_angstrom": 2.913}, "Te": {"number": 0.934, "median_distance_angstrom": 2.874}}, "Te": {"Ga": {"number": 0.394, "median_distance_angstrom": 2.631}, "Sb": {"number": 1.806, "median_distance_angstrom": 2.874}}}, "spectrum": {"note": "Near and below the gap it includes the defect states that so fast a quench leaves. There one cell's transition can dominate, and so coarse a mesh can exaggerate it. Points that those lowest transitions dominate are left out.", "photon_energy_ev": [0.8, 1.3, 1.8, 2.3, 2.8, 3.3], "epsilon_2": [13.173, 18.167, 22.141, 22.865, 21.061, 17.764]}, "each_cells_hse06_gap_between_levels_at_gamma_ev": [0.442, 0.7, null, null, 0.402, 0.408], "hse06_shift_of_the_spectrum_ev": 0.208, "each_cells_refractive_index": [5.139, 5.19, 5.269, 5.29, 5.457, 5.371], "notes_on_the_results": {"why_null": "Values of youngs_modulus_gpa and reuss_lower_bound_on_youngs_modulus_gpa that aren't known to be sound are left out.", "remarks": ["2 of the 6 melts showed Bragg peaks at first, and ended amorphous only when cooled again, faster.", "Cell 1 gave no response to a field. The electrons didn't reach self-consistency.", "Cell 2 gave no response to a field. As VASP had left it, its gap in r²SCAN is under 0.25 eV, which is too narrow for a finite field.", "Cell 3 gave no response to a field. As VASP had left it, its gap in r²SCAN is under 0.25 eV, which is too narrow for a finite field.", "Cell 4 gave no response to a field. The electrons didn't reach self-consistency.", "HSE06's highest filled and lowest empty levels at Γ may be a defect's.", "HSE06's shift is how much further apart it puts the six levels on each side of the gap, on average, than r²SCAN does.", "Tauc's line is fitted to the cells' mean r²SCAN spectrum of independent electrons, raised by HSE06's shift, where α is 100,000 to 400,000 cm⁻¹.", "The cells that have a spectrum have a mean density of 5.837 g/cm³.", "These cells' mean spectrum absorbs at the index's wavelength (α is about 100,000 cm⁻¹), so that figure is the real part."]}, "run_times": ["melt and quench on a learned NEP in LAMMPS, and an anneal on PET-MAD-S 1.6, 6 runs (100 atoms): 898 to 1,168 s each on 4 vCPUs (AMD EPYC).", "r²SCAN+rVV10 relaxation in our DFT code, 6 runs (100 atoms): 64 to 272 s each on 8 vCPUs (AMD EPYC, Intel Xeon).", "r²SCAN optical spectrum and HSE06 levels in our DFT code, 6 runs (100 atoms): 130 to 266 s each on 16 vCPUs (AMD EPYC, Intel Xeon)."]}